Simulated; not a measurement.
{"subject": "GaSb with Ge on 6.25% of the Ga sites (1.1×10²¹ cm⁻³)", "series": ["Dopants on 6.25% of the Ga sites of GaSb (1.1×10²¹ cm⁻³)", "Ge on Ga in GaSb"], "host": {"name": "GaSb", "space_group": "F-43m", "conventional_vectors_ang": {"a": [0.0, 0.0, -6.105], "b": [0.0, 6.105, 0.0], "c": [6.105, 0.0, 0.0]}, "about": "Its lattice was relaxed beforehand in our DFT code, with r²SCAN+rVV10.", "conduction_edge_at": "Γ", "valence_edge_at": "Γ"}, "cell": {"about": "One neutral dopant in a periodic cell with the undoped lattice, so the dopants form an ordered array, all of them substitutional, with no pairs, clusters or compensating defects. It doesn't show whether so much can be dissolved, or how much of it would be active in a real sample. In particular, one neutral dopant can't form a negative DX centre by taking another's electron.", "formula": "Ga15Sb16Ge", "nearest_dopants_apart_ang": 10.6, "vectors_ang": [[-6.105, 6.105, 6.105], [6.105, -6.105, 6.105], [6.105, 6.105, -6.105]]}, "structure": {"method": "r²SCAN in VASP 6.6.1 (our patched build), on a k-mesh of 3×3×3, through Γ, with our own optimiser. PBEsol first relaxed 6 starts with no symmetry in a cell of 64 atoms: the dopant on its site, with its neighbours moved out or in, with a bond broken in either of two ways, and shaken. r²SCAN then relaxed the lowest few there, each with the symmetry that it nearly had, and the best once more with no symmetry and a bond stretched. The lowest, and up to three others that might be lower at this concentration, were then relaxed in this cell. A form with less symmetry is taken only if it's lower by about 0.03 eV. In r²SCAN, a dopant whose valence differs from the replaced atom's began with a moment, and unless one is given lost it, or was lower without it. A hybrid's own relaxation, which wasn't run, might trap a carrier that this leaves free.", "site": "Ga site, beside 4 Sb", "point_group": "-43m", "keeps_the_site's_symmetry": true, "dopant's_move_ang": 0.0, "bonds_ang": ["Sb 2.691", "Sb 2.691", "Sb 2.691", "Sb 2.691"], "the_replaced_atom's_bonds_ang": ["Sb 2.643", "Sb 2.643", "Sb 2.643", "Sb 2.643"], "atoms_near_the_dopant_ang": ["Ge 0.000 0.000 0.000", "Sb 1.553 -1.553 -1.553", "Sb -1.553 -1.553 1.553", "Sb -1.553 1.553 -1.553", "Sb 1.554 1.554 1.554"]}, "lattice_strain": {"method": "r²SCAN in VASP 6.6.1 (our patched build): the doped cell's stress, less the undoped cell's and corrected for the plane waves' cutoff and the forces left on its atoms, over the host's stiffness. This is the strain that would free the cell, to first order, averaged over the dopant's orientations. It includes the free carriers' own effect. The bands below are at the undoped lattice, and the gap's further change is the undoped host's under this strain, in r²SCAN.", "known_error": "Against measured lattices, for 17 dopants in Si, Ge, diamond, GaAs, GaSb and two oxides, the median error in the strain over the dopants' density was 0.25 Å³, or 9%, with every sign right, which passed our check. In those oxides, Nb's in SrTiO₃ was 1% too large, and Sn's in In₂O₃ 37% too small. It has no layered host. ", "mean_linear_strain_percent": 0.294, "linear_strain_over_the_dopants'_density_ang3": 2.68, "gap's_further_change_eV": -0.067}, "bands": {"method": "Each method is a self-consistent run in VASP 6.6.1 (our patched build) on the structure above, with a Gaussian smearing of 0.08 eV and no spin–orbit coupling. Our own script unfolds its orbitals by projecting them on the host's Bloch states. A doped cell's band edge is where most of the weight of the host's edge state has gone, so the dopant's own states may lie in the gap beyond it. Where the dopant splits degenerate states, an edge or valley is the mean of those that fold onto one k-point of the cell. Changes are from the same cell with no dopant, and an edge's own shift is against the mean potential at the cores of the host's atoms beyond the dopant's neighbours. A share on an atom is that of the weight within all the atoms' spheres. Carriers count as free where over half of their orbital (or 35%, if that gives a whole number of them) lies on the host's few states nearest the edge, or nearly all on its nearest dozen, and the edge itself holds some. Two filled orbitals that share one such state evenly count as one. The plane waves reach 430 eV, with the PAW files Ga_d_GW, Ge_d_GW and Sb_GW. The undoped host's Fermi surface for that many carriers comes from fine k-meshes of its primitive cell, in the same method, at 0 K, and gives the rigid bands' values. The unfolded band's shift and slope at 4 pairs of k-points then give the values with the dopant, and those with the same carriers in a uniform background in its place. Those points lie away from the array's Bragg planes, on HSE06's surface for the nearest of 0.5, 1, 2 or 3 carriers in the cell. An ordered array also slows an orbital just by mixing in the host's states that it folds nearby, as a random alloy wouldn't. So the slope is divided by that which the same mixture of up to 14 of the nearest would have in the rigid bands. The Fermi level and the edges keep the array's repulsion between those states, except among nearly level ones, whose mean is taken. The optical mass is ne²/ε₀ωp², with ωp unscreened, so a measured plasma edge lies lower by about √ε∞. It has no enhancement by phonons. None of these functionals has the carriers' dynamical screening, which narrows a real doped crystal's gap, and only the hybrid has part of their exchange. The absorption edge is the lowest vertical transition that the carriers don't block, whether or not it's allowed, with no excitons or band tails. The band that holds no carriers is taken to shift as its edge does. The array folds host states near the conduction edge onto each other, and the dopant's self-consistent potential mixes them. The scattering potential is the root-mean-square matrix element between those that first become nearly level, about 0.17 eV from the edge and 1.03 Å⁻¹ apart, times the cell's volume. Where a second band is nearly level at the same wavevector, the mean includes the element with it too, which may be zero by symmetry. In the Born approximation the rate of scattering between them goes as its square. It isn't a mobility, and says nothing of scattering between other states. It's left out where the dopant mixes them strongly with further levels.", "known_error": "The masses missed our check against measured plasma energies: for 10 pairs of host and dopant, HSE06's median error was 32%, and the meta-GGAs' 19 to 34%. In HSE06, Mo in In₂O₃ got no mass, and counts as a miss. P in Ge was within 1%, Sn in In₂O₃ about 10% too light, C in GaAs 45% too heavy, and Nb in SrTiO₃ 65% too light. Two labs' masses for Al in ZnO themselves differ by a factor of 1.8. The rise of the absorption edge, or of the Fermi level over the valence edge, missed our check: for 10 donors in oxides and GaN, HSE06's was always above the measured one, by a median of 0.24 eV, or 82%, and the meta-GGAs' by 0.23 to 0.29 eV. It had the right order in 39 of the 41 pairs of one lab's samples that differ by over 0.05 eV. The gap's narrowing by carriers missed our check: for Si in β-Ga₂O₃ and Zn in GaAs, HSE06 gave only about 12% of that inferred from measurements, and the meta-GGAs about 5%. In our tests on F in ZnO and Al in Si, a cutoff of 620 eV with finer grids moved the meta-GGAs' change of gap, Fermi level and mass by at most 1%. For Al in 54 atoms of Si, a finer k-mesh moved HSE06's by 3%, 1% and under 1%. The array's shape matters. For 147 dopants in two shapes of cell, scaled to one concentration, r²SCAN's change of gap differed by a median of 0.012 eV (28% of it), and for one in ten by over 0.04 eV, or more than its own size. Between two shapes of cell, for 120 donors and acceptors in r²SCAN, the dopant's effect on the Fermi level differed by a median of 0.006 eV (2% of its depth), and for one in ten by over 0.04 eV (9%). Its effect on the mass differed by under 4% of the mass for nine in ten. ", "HSE06, a screened hybrid": {"k_mesh": "2×2×2, shifted off Γ", "spin": "It was run without spin.", "outcome": "Each dopant gives 1 free electron to the host's conduction band, or 1.1×10²¹ cm⁻³.", "undoped_gap_eV": 0.838, "gap_change_eV": -0.268, "conduction_edge": {"shift_eV": -0.324, "weight_kept_percent": 77, "on_the_dopant_percent": 9.5, "split_between": [{"shift_eV": -0.324, "weight_percent": 76}, {"shift_eV": 0.297, "weight_percent": 20}]}, "valence_edge": {"shift_eV": -0.057, "weight_kept_percent": 99, "on_the_dopant_percent": 1.2}, "next_valleys": [{"band": "conduction", "at": "L", "from_the_edge_when_undoped_eV": 0.178, "change_eV": 0.171}, {"band": "conduction", "at": "0.81 of the way from Γ to X", "from_the_edge_when_undoped_eV": 0.527, "change_eV": 0.094}], "free_electrons": {"undoped_in_a_uniform_background": {"gap_change_eV": -0.01, "fermi_level_above_the_conduction_edge_eV": 0.612, "absorption_edge's_rise_eV": 0.635, "optical_mass_in_electron_masses": 0.199, "unscreened_plasma_energy_eV": 2.76}, "undoped_with_rigid_bands": {"fermi_level_above_the_conduction_edge_eV": 0.633, "absorption_edge's_rise_eV": 0.666, "optical_mass_in_electron_masses": 0.201, "unscreened_plasma_energy_eV": 2.74, "states_at_the_fermi_level_per_eV_cm3": 6.3e+21}}, "scattering_potential_for_electrons_eV_ang3": 110.0, "notes": ["We couldn't follow the unfolded band at the sampled k-points, where the dopant mixes strongly with it or another band crosses it, so it's given no Fermi level or mass."]}, "r²SCAN, a meta-GGA": {"k_mesh": "6×6×6, shifted off Γ", "spin": "It was started with a moment, and lost it.", "outcome": "Each dopant gives 1 free electron to the host's conduction band, or 1.1×10²¹ cm⁻³.", "gap_change_eV": -0.207, "conduction_edge": {"shift_eV": -0.274, "weight_kept_percent": 82, "on_the_dopant_percent": 8.3, "split_between": [{"shift_eV": -0.274, "weight_percent": 81}, {"shift_eV": 0.33, "weight_percent": 15}]}, "valence_edge": {"shift_eV": -0.068, "weight_kept_percent": 99, "on_the_dopant_percent": 1.1}, "next_valleys": [{"band": "conduction", "at": "L", "from_the_edge_when_undoped_eV": 0.195, "change_eV": 0.13}, {"band": "conduction", "at": "0.81 of the way from Γ to X", "from_the_edge_when_undoped_eV": 0.559, "change_eV": 0.074}], "free_electrons": {"with_the_dopant": {"fermi_level_above_the_conduction_edge_eV": 0.668, "fermi_level_above_the_valence_edge_eV": 0.965, "absorption_edge's_rise_eV": 0.493, "optical_mass_in_electron_masses": 0.203, "unscreened_plasma_energy_eV": 2.73}, "undoped_in_a_uniform_background": {"gap_change_eV": 0.0, "fermi_level_above_the_conduction_edge_eV": 0.645, "absorption_edge's_rise_eV": 0.677, "optical_mass_in_electron_masses": 0.202, "unscreened_plasma_energy_eV": 2.74}, "undoped_with_rigid_bands": {"fermi_level_above_the_conduction_edge_eV": 0.659, "absorption_edge's_rise_eV": 0.691, "optical_mass_in_electron_masses": 0.203, "unscreened_plasma_energy_eV": 2.73, "states_at_the_fermi_level_per_eV_cm3": 6.5e+21}, "rigid_bands'_change_with_spin_orbit_coupling": {"fermi_level's_depth_eV": -0.006, "optical_mass_percent": 2}}, "band_at_the_fermi_surface": {"slope_over_the_undoped_band's": 1.0, "at_each_pair_of_k_points": [1.06, 0.99, 0.99, 0.99], "with_only_the_seven_nearest_put_down_to_the_array": 0.86, "with_the_array's_own_slowing": 0.65, "weight_kept_percent": 56, "on_the_dopant_percent": 14.0, "mostly_in_its_shell": "s", "on_the_replaced_atom_when_undoped_percent": 2.9}, "scattering_potential_for_electrons_eV_ang3": 96.0, "notes": ["The dopant's effect on the Fermi level's depth is uncertain. Against the uniform background it's +0.02 eV by the sampled k-points, but -0.01 eV by the two cells' own k-meshes, of a depth of 0.67 eV.", "The mass with the dopant is rough, and may change much with the cell, since the band keeps only 56% of its weight at the sampled k-points."]}, "TASK, a meta-GGA made for band gaps": {"k_mesh": "6×6×6, shifted off Γ", "spin": "It was started with a moment, and lost it.", "outcome": "Each dopant gives 1 free electron to the host's conduction band, or 1.1×10²¹ cm⁻³.", "gap_change_eV": -0.25, "conduction_edge": {"shift_eV": -0.313, "weight_kept_percent": 80, "on_the_dopant_percent": 9.2, "split_between": [{"shift_eV": -0.313, "weight_percent": 79}, {"shift_eV": 0.384, "weight_percent": 17}]}, "valence_edge": {"shift_eV": -0.063, "weight_kept_percent": 99, "on_the_dopant_percent": 1.1}, "next_valleys": [{"band": "conduction", "at": "L", "from_the_edge_when_undoped_eV": 0.225, "change_eV": 0.154}, {"band": "conduction", "at": "0.81 of the way from Γ to X", "from_the_edge_when_undoped_eV": 0.683, "change_eV": 0.005}], "free_electrons": {"undoped_in_a_uniform_background": {"gap_change_eV": -0.012, "fermi_level_above_the_conduction_edge_eV": 0.682, "absorption_edge's_rise_eV": 0.721, "optical_mass_in_electron_masses": 0.201, "unscreened_plasma_energy_eV": 2.75}, "undoped_with_rigid_bands": {"fermi_level_above_the_conduction_edge_eV": 0.7, "absorption_edge's_rise_eV": 0.751, "optical_mass_in_electron_masses": 0.202, "unscreened_plasma_energy_eV": 2.74, "states_at_the_fermi_level_per_eV_cm3": 5.5e+21}}, "scattering_potential_for_electrons_eV_ang3": 110.0, "notes": ["We couldn't follow the unfolded band at the sampled k-points, where the dopant mixes strongly with it or another band crosses it, so it's given no Fermi level or mass."]}, "LAK, a meta-GGA made for gaps and bonding": {"k_mesh": "6×6×6, shifted off Γ", "spin": "It was started with a moment, and lost it.", "outcome": "Each dopant gives 1 free electron to the host's conduction band, or 1.1×10²¹ cm⁻³.", "gap_change_eV": -0.234, "conduction_edge": {"shift_eV": -0.301, "weight_kept_percent": 77, "on_the_dopant_percent": 9.1, "split_between": [{"shift_eV": -0.302, "weight_percent": 77}, {"shift_eV": 0.266, "weight_percent": 19}]}, "valence_edge": {"shift_eV": -0.067, "weight_kept_percent": 99, "on_the_dopant_percent": 1.2}, "next_valleys": [{"band": "conduction", "at": "L", "from_the_edge_when_undoped_eV": 0.132, "change_eV": 0.153}, {"band": "conduction", "at": "0.81 of the way from Γ to X", "from_the_edge_when_undoped_eV": 0.467, "change_eV": 0.099}], "free_electrons": {"with_the_dopant": {"fermi_level_above_the_conduction_edge_eV": 0.596, "fermi_level_above_the_valence_edge_eV": 1.115, "absorption_edge's_rise_eV": 0.392, "optical_mass_in_electron_masses": 0.211, "unscreened_plasma_energy_eV": 2.68}, "undoped_in_a_uniform_background": {"gap_change_eV": -0.008, "fermi_level_above_the_conduction_edge_eV": 0.566, "absorption_edge's_rise_eV": 0.588, "optical_mass_in_electron_masses": 0.209, "unscreened_plasma_energy_eV": 2.69}, "undoped_with_rigid_bands": {"fermi_level_above_the_conduction_edge_eV": 0.571, "absorption_edge's_rise_eV": 0.602, "optical_mass_in_electron_masses": 0.21, "unscreened_plasma_energy_eV": 2.69, "states_at_the_fermi_level_per_eV_cm3": 6.7e+21}}, "band_at_the_fermi_surface": {"slope_over_the_undoped_band's": 0.99, "at_each_pair_of_k_points": [1.06, 0.99, 0.99, 0.99], "with_only_the_seven_nearest_put_down_to_the_array": 0.85, "with_the_array's_own_slowing": 0.62, "weight_kept_percent": 54, "on_the_dopant_percent": 14.0, "mostly_in_its_shell": "s", "on_the_replaced_atom_when_undoped_percent": 2.9}, "scattering_potential_for_electrons_eV_ang3": 97.0, "notes": ["The dopant's effect on the Fermi level's depth is uncertain. Against the uniform background it's +0.03 eV by the sampled k-points, but -0.00 eV by the two cells' own k-meshes, of a depth of 0.60 eV.", "The mass with the dopant is rough, and may change much with the cell, since the band keeps only 54% of its weight at the sampled k-points."]}}, "run_times": ["PBEsol relaxation of a doped cell in VASP, 6 runs (64 atoms): 126 to 242 s each on 16 vCPUs (AMD EPYC).", "r²SCAN relaxation of a doped cell in VASP, 2 runs (64 atoms): 1,400 to 6,019 s each on 32 vCPUs (AMD EPYC).", "r²SCAN relaxation of a doped cell in VASP, 2 runs (32 atoms): 675 to 787 s each on 16 vCPUs (AMD EPYC).", "r²SCAN bands of the doped cell in VASP, 2 runs (32 atoms): 525 to 1,134 s each on 32 vCPUs (AMD EPYC).", "r²SCAN stress of the doped cell in VASP (32 atoms): 1,117 s on 32 vCPUs (Intel Xeon).", "r²SCAN stress of the undoped cell in VASP (32 atoms): 718 s on 16 vCPUs (AMD EPYC).", "r²SCAN bands of the undoped cell in VASP (32 atoms): 610 s on 32 vCPUs (Intel Xeon).", "r²SCAN bands of the undoped cell with carriers in a uniform background in VASP (32 atoms): 526 s on 32 vCPUs (AMD EPYC).", "TASK bands of the doped cell in VASP (32 atoms): 979 s on 32 vCPUs (Intel Xeon).", "TASK bands of the undoped cell in VASP (32 atoms): 464 s on 32 vCPUs (AMD EPYC).", "TASK bands of the undoped cell with carriers in a uniform background in VASP (32 atoms): 580 s on 32 vCPUs (Intel Xeon).", "LAK bands of the doped cell in VASP (32 atoms): 1,203 s on 32 vCPUs (AMD EPYC).", "LAK bands of the undoped cell in VASP (32 atoms): 427 s on 32 vCPUs (AMD EPYC).", "LAK bands of the undoped cell with carriers in a uniform background in VASP (32 atoms): 552 s on 32 vCPUs (Intel Xeon).", "HSE06 bands of the doped cell in VASP (32 atoms): 2,486 s on 32 vCPUs (AMD EPYC).", "HSE06 bands of the undoped cell in VASP (32 atoms): 2,069 s on 32 vCPUs (Intel Xeon).", "HSE06 bands of the undoped cell with carriers in a uniform background in VASP (32 atoms): 2,359 s on 32 vCPUs (Intel Xeon)."]}